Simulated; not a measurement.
{"formula": "Rb2KNiF6", "space_group": "I4/mmm", "property": "infrared spectrum", "method": {"name": "r²SCAN+U (U = 2.4 eV on Ni), from the harmonic vibrations at Γ and the Born charges, with those charges from Berry phases, and with the electronic permittivity in HSE06", "program": "dft", "known_error": "In our tests of r²SCAN on 200 measured infrared and Raman lines of 41 crystals, half of the frequencies were within 1.6% and nine in ten within 7%, soft ones worst, but no intensity was compared with a measurement; none of those tests was on a magnet."}, "notes": ["In our tests HSE06's electronic permittivity was 5% below the measured one in MnO, and 7 to 25% below PBEsol+U's in four oxides.", "By symmetry, the optical modes are 2A1g + 2B1g + B2g + 3Eg, seen in Raman spectra alone; 4A2u + 5Eu, seen in infrared spectra alone; and A2g + B1u, seen in neither.", "Only a few kinds of bond are examined in naming a mode's motion, so it may also stretch others.", "The lines are at their harmonic, transverse frequencies, and a negative one is imaginary. Stability away from Γ wasn't calculated. Intensities are areas, averaged over directions and for a mole of the formula as it's written. A relative one has the largest as 100, and is null where symmetry forbids the line. Brackets give the direction of the field that is absorbed. Only the main shares of the kinetic energy are given.", "The remaining notes are on the crystal's structure and ground state.", "In our tests on five chlorides and bromides, the gap in r²SCAN with a U was up to 1.5 eV too narrow. We have tested no fluoride, whose gap may be several eV too narrow.", "r²SCAN+U can choose the wrong magnetic order, or give one to a crystal that really has none.", "With a U, an order of the d orbitals can distort a crystal far more than it really does."], "caution": "Some of these results are doubtful; see the notes after them.", "structure": {"cell": {"a": 6.234, "c": 8.538}, "sites": [["Rb", "4d", 0, 0.5, 0.25], ["K", "2a", 0, 0, 0], ["Ni", "2b", 0, 0, 0.5], ["F", "4e", 0, 0, 0.2912], ["F", "8h", 0.2823, 0.2823, 0]], "relaxed_in": "r²SCAN+U (U = 2.4 eV on Ni)", "starting_structure": "a calculated one from the Materials Project"}, "values": {"infrared_active_lines": 9, "strongest_line_cm-1": 478, "its_intensity_km_per_mol": 724, "total_intensity_km_per_mol": 1594, "highest_polar_longitudinal_frequency_cm-1": 672, "lines": [{"frequency_cm-1": -13, "symmetry": "Eg", "relative_intensity": null, "raman_active": true, "kinetic_energy": "F 100%", "motion": "turns NiF₆ groups"}, {"frequency_cm-1": 25, "symmetry": "A2g", "relative_intensity": null, "raman_active": false, "kinetic_energy": "F 100%", "motion": "turns NiF₆ groups"}, {"frequency_cm-1": 71, "symmetry": "Eg", "relative_intensity": null, "raman_active": true, "kinetic_energy": "Rb 99%"}, {"frequency_cm-1": 72, "symmetry": "B1g", "relative_intensity": null, "raman_active": true, "kinetic_energy": "Rb 100%"}, {"frequency_cm-1": 75, "symmetry": "A2u (∥ c)", "relative_intensity": 10, "raman_active": false, "kinetic_energy": "Rb 55%, F 27%"}, {"frequency_cm-1": 79, "symmetry": "Eu (⊥ c)", "relative_intensity": 20, "raman_active": false, "kinetic_energy": "Rb 55%, F 27%"}, {"frequency_cm-1": 166, "symmetry": "B2g", "relative_intensity": null, "raman_active": true, "kinetic_energy": "F 100%", "motion": "stretches Ni–F antisymmetrically"}, {"frequency_cm-1": 181, "symmetry": "Eu (⊥ c)", "relative_intensity": 23, "raman_active": false, "kinetic_energy": "K 57%, F 43%"}, {"frequency_cm-1": 183, "symmetry": "B1u", "relative_intensity": null, "raman_active": false, "kinetic_energy": "F 100%", "motion": "bends NiF₆ groups"}, {"frequency_cm-1": 184, "symmetry": "A2u (∥ c)", "relative_intensity": 13, "raman_active": false, "kinetic_energy": "K 74%, F 25%"}, {"frequency_cm-1": 197, "symmetry": "Eu (⊥ c)", "relative_intensity": 0, "raman_active": false, "kinetic_energy": "F 74%, K 22%", "motion": "bends NiF₆ groups"}, {"frequency_cm-1": 230, "symmetry": "B1g", "relative_intensity": null, "raman_active": true, "kinetic_energy": "F 100%", "motion": "bends NiF₆ groups"}, {"frequency_cm-1": 256, "symmetry": "Eg", "relative_intensity": null, "raman_active": true, "kinetic_energy": "F 100%", "motion": "bends NiF₆ groups"}, {"frequency_cm-1": 297, "symmetry": "A2u (∥ c)", "relative_intensity": 0, "raman_active": false, "kinetic_energy": "F 60%, Ni 31%", "motion": "bends NiF₆ groups"}, {"frequency_cm-1": 324, "symmetry": "Eu (⊥ c)", "relative_intensity": 1, "raman_active": false, "kinetic_energy": "F 66%, Ni 29%", "motion": "bends NiF₆ groups"}, {"frequency_cm-1": 471, "symmetry": "A1g", "relative_intensity": null, "raman_active": true, "kinetic_energy": "F 100%", "motion": "stretches Ni–F"}, {"frequency_cm-1": 478, "symmetry": "Eu (⊥ c)", "relative_intensity": 100, "raman_active": false, "kinetic_energy": "F 61%, Ni 38%", "motion": "stretches Ni–F antisymmetrically"}, {"frequency_cm-1": 568, "symmetry": "A1g", "relative_intensity": null, "raman_active": true, "kinetic_energy": "F 100%", "motion": "stretches Ni–F"}, {"frequency_cm-1": 631, "symmetry": "A2u (∥ c)", "relative_intensity": 52, "raman_active": false, "kinetic_energy": "F 59%, Ni 41%", "motion": "stretches Ni–F antisymmetrically"}]}, "ground_state": {"method": "r²SCAN+U", "program": "dft", "energy_above_hull_meV_per_atom": 0, "magnetic_order": "ferromagnetic", "kind_of_order_is_decided_in_this_method": false}, "notes_on_the_results": {"notes": ["The Born charges, as means over directions and each element's atoms, are 1.23 for Rb, 1.31 for K, 2.29 for Ni and −1.01 for F. A line's dipole needn't follow from the mean Born charges, since their principal values run from −1.62 to −0.58 for F.", "The lowest vibration at Γ, at 13i cm⁻¹, is too near zero to tell whether the crystal would distort.", "The remaining notes are on the crystal's structure and ground state.", "The crystal's relaxation began in space group Fm-3m with 10 atoms in the primitive cell, and didn't keep that symmetry.", "The magnetic order is undecided, since the lowest states are too close to rank with confidence."]}, "run_times": {"this_property": ["r²SCAN+U finite-difference Γ-point phonons with their ground state (10 atoms, 5×5×5 k-mesh, spin-polarised): 51 s on 16 vCPUs (AMD EPYC).", "r²SCAN+U single point with Berry-phase polarisation, 10 runs (10 atoms, 6×6×6 k-mesh, spin-polarised): 15 to 29 s each on 4 vCPUs (AMD EPYC), summing to 4.1 min.", "r²SCAN+U single point with Berry-phase polarisation, 3 runs (10 atoms, 6×6×6 k-mesh, spin-polarised): 18 to 27 s each on 16 vCPUs (AMD EPYC), summing to 63 s.", "HSE06 single point (10 atoms, 75 k-points, spin-polarised): 79 s on 16 vCPUs (AMD EPYC).", "HSE06 DFPT permittivity and Born charges with their ground state (10 atoms, 75 k-points, further k-points of its own for the field's response, spin-polarised): 2.1 min on 32 vCPUs (AMD EPYC).", "Together these used 2.3 vCPU-hours."]}}